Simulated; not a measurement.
{"formula": "La3CoGa3Ge2", "space_group": "P-62m", "property": "orbital make-up of the electronic states", "method": {"name": "r²SCAN, with Löwdin's projections of the states", "program": "our DFT code", "known_error": "In our tests on 61 crystals, our DFT code and VASP agreed within 0.05 eV on a centre and 1 point on a share nine times in ten, but another choice of orbitals often changes a share by 10 to 60% of itself, and typically moves a centre by 0.1 eV, or by 0.3 for an early metal's d and 0.7 for a metal's p."}, "notes": ["Our DFT code projects the states on free atoms' orbitals, made orthogonal by Löwdin's method, and our own script averages over energy, so counts and shares are approximate.", "A shell's centre is the mean energy of the middle 80% of its filled states, over all its element's atoms, and its marks are the means around their 10% and 90% points. Its count includes its share of the bonds, so a formally empty shell has one too.", "Energies are from the Fermi level, and states are counted down to −12 eV, or −17 for La 5d, Ga 4s, Ga 4p, Ge 4s and Ge 4p. A shell may have gaps between its marks, so its centre is a mean and needn't be a level. Weight in a distant band can pull a mark far out, and the centre too.", "Densities of states are of both spins, and are converged to about 5%, except beside narrow peaks and in dips. Those at the Fermi level are averaged over about 0.1 eV, so beside a steep edge they take in its tail.", "The rest of the states lies in shells that aren't named, such as most elements' outer s, or in no orbital, as between the atoms. Most metals' empty p shells aren't projected on, so their neighbours' counts and shares take in part of that weight.", "The d shell of La is wide enough to take in part of the neighbours' states, so its weight in the filled states and at the Fermi level can be too high.", "The f shell of La is empty in the free atom, so its count is mixed in from other states, and its weight in the filled states and at the Fermi level depends much on the projection.", "The remaining notes are on the crystal's structure and ground state.", "r²SCAN puts the magnetic metals Cr, Fe and Co too low in energy beside many of their compounds, so one that has been made can seem unstable, most of all where that element is among its competing phases.", "r²SCAN can give a metal moments that are too large, or that the real one lacks, and can choose the wrong order."], "structure": {"cell": {"a": 7.287, "c": 4.333}, "sites": [["La", "3f", 0.3948, 0, 0], ["Co", "1a", 0, 0, 0], ["Ga", "3g", 0.7834, 0, 0.5], ["Ge", "2d", "1/3", "2/3", 0.5]], "relaxed_in": "r²SCAN", "starting_structure": "a calculated one from the Alexandria database"}, "values": {"filled_shells": {"La 5d": {"electrons_per_atom": 2.2, "centre_eV": -2.4, "lower_mark_eV": -7.3, "upper_mark_eV": -0.5}, "La 4f": {"electrons_per_atom": 0.2, "centre_eV": -1.57, "lower_mark_eV": -4.6, "upper_mark_eV": -0.5}, "Co 3d": {"electrons_per_atom": 7.8, "centre_eV": -1.54, "lower_mark_eV": -2.6, "upper_mark_eV": -0.6}, "Ga 4s": {"electrons_per_atom": 1.1, "centre_eV": -6.22, "lower_mark_eV": -8.8, "upper_mark_eV": -2.6}, "Ga 4p": {"electrons_per_atom": 2.0, "centre_eV": -2.88, "lower_mark_eV": -7.7, "upper_mark_eV": -0.7}, "Ge 4s": {"electrons_per_atom": 1.3, "centre_eV": -8.16, "lower_mark_eV": -9.1, "upper_mark_eV": -5.0}, "Ge 4p": {"electrons_per_atom": 2.8, "centre_eV": -2.05, "lower_mark_eV": -5.1, "upper_mark_eV": -0.8}}, "states_at_the_fermi_level_per_eV_per_atom": 0.38, "mean_states_per_eV_per_atom_in_ranges_from_the_fermi_level": {"−1.5 to 0 eV": 0.77, "−0.3 to 0 eV": 0.38, "0 to 0.3 eV": 0.39, "0 to 1.5 eV": 0.56}, "shares_at_the_fermi_level_percent": {"La 5d": 48, "Co 3d": 17, "Ga 4p": 16, "Ge 4p": 7, "La 4f": 4, "Ga 4s": 2, "Ge 4s": 1, "the rest": 4}, "states_at_the_fermi_level_per_eV_per_atom_of_its_element": {"La 5d": 0.55, "La 4f": 0.046, "Co 3d": 0.6, "Ga 4s": 0.028, "Ga 4p": 0.19, "Ge 4s": 0.014, "Ge 4p": 0.12}}, "ground_state": {"method": "r²SCAN", "program": "our DFT code", "energy_above_hull_meV_per_atom": 105, "magnetic_order": "ferromagnetic"}, "notes_on_the_results": {"notes": ["Within 1.5 eV of the Fermi level the density of states, per eV and atom and averaged over about 0.1 eV, is highest (1.25) at the lower end of that range. Within 1.5 eV of the Fermi level it is lowest (0.35) at +0.45 eV."]}, "run_times": {"this_property": ["Our DFT code, r²SCAN single point with density of states (9 atoms, 288 k-points, 1,815-point k-mesh for the density of states, spin-polarised): 54 s on 16 vCPUs (AMD EPYC)."]}}